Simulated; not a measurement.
{"formula": "La2Ni2In", "space_group": "P4/mbm", "property": "electron–phonon coupling and superconductivity", "method": {"name": "Harmonic phonons and their coupling to the electrons by linear response in r²SCAN, without spin–orbit coupling, and then the isotropic Eliashberg equations, with an assumed μ* of 0.13, the conventional value (arXiv:cond-mat/9604124), which we take at the phonons' root mean square energy", "program": "dft", "known_error": "In our tests on 39 superconductors it gave 0.3 to 5.5 times the measured transition temperature, and typically 1.3 times, on 20 its λ was typically 1.5 times the value inferred from experiment, and a few metals that hardly superconduct, or don't, got transitions of up to 12 K."}, "notes": ["The mesh of phonons stands for a supercell 13 Å wide. The electrons' smearing of 0.4 eV, with which the phonons were calculated, can hide a weak charge-density wave. For the sums over the Fermi surface, the phonons and their coupling were interpolated onto a much denser mesh.", "In our test, V and two compounds of Ni got three to five times their measured transitions, and other crystals that are rich in V, Cr or Ni may too.", "Our own script gets the gap at 0 K, which is Δ and not 2Δ, from the isotropic transition by Mitrović's fit, the coherence length from that gap, and the penetration depth from λ and the plasma energy, as means over directions for a crystal without defects.", "The remaining notes are on the crystal's structure and ground state.", "A real form can lie above another if it is made at high pressure or temperature. DFT can also misrank two forms, as r²SCAN puts rutile above anatase, and hcp Co above bcc."], "caution": "Some of these results are doubtful; see the notes after them.", "structure": {"cell": {"a": 7.615, "c": 3.889}, "sites": [["La", "4g", 0.1779, 0.6779, 0], ["Ni", "4h", 0.3834, 0.8834, 0.5], ["In", "2b", 0, 0, 0.5]], "relaxed_in": "r²SCAN", "starting_structure": "a calculated one from the Materials Project"}, "values": {"electron_phonon_coupling_lambda": 0.71, "lambda_by_the_element_that_moves": {"La": 0.27, "Ni": 0.29, "In": 0.16}, "three_lowest_branches_share_of_lambda_percent": 21, "most_strongly_coupled_share_of_the_zone_that_gives_half_of_lambda_percent": 45, "superconducting_temperature_K": 2.6, "superconducting_temperature_at_other_mu_star_K": {"0.10": 3.5, "0.16": 1.9}, "superconducting_temperature_anisotropic_K": 2.6, "superconducting_temperature_by_mcmillans_formula_K": 2.8, "superconducting_temperature_by_allen_and_dynes_formula_K": 2.9, "superconducting_gap_meV": 0.41, "gap_spread_percent": 24, "london_penetration_depth_nm": 70, "coherence_length_nm": 120, "sommerfeld_coefficient_with_phonon_enhancement_mJ_per_K2_per_mol_of_formula_units": 14, "states_of_both_spins_at_fermi_level_per_eV_per_atom": 0.69, "plasma_energy_eV": 3.7, "root_mean_square_fermi_speed_1e6_m_per_s": 0.41, "coupling_weighted_logarithmic_mean_phonon_energy_meV": 8.6, "coupling_weighted_root_mean_square_phonon_energy_meV": 10, "lambda_times_mean_square_phonon_energy_meV2": 73, "phonon_energy_below_which_half_of_lambda_lies_meV": 8.4, "highest_phonon_energy_meV": 18}, "measured": ["The measured resistivity is 63 μΩ cm, along c, including a residual resistivity of about 16 μΩ cm, at 300 K, by passing current along c, on a single crystal (Maiwald et al., arXiv:2008.06104, 2020).", "The measured electron–phonon coupling is 0.46, by McMillan's formula, from the critical and Debye temperatures, on single crystals (Maiwald et al., arXiv:2008.06104, 2020).", "The measured superconducting critical temperature is 0.89 K, on a single crystal (Maiwald et al., arXiv:2008.06104, 2020).", "The measured Sommerfeld coefficient is 13.01 mJ/K² per mole of formula units, from 1 to 4 K, from the heat capacity, on single crystals (Maiwald et al., arXiv:2008.06104, 2020).", "A measured resistivity includes scattering by defects, and in a magnet by spins.", "The coupling isn't measured directly. It is fitted to a tunnelling spectrum, or worked out from the critical temperature with an assumed Coulomb repulsion.", "A measured coefficient includes the enhancement of the electrons' mass by phonons and by spin fluctuations.", "Measured: Sommerfeld coefficient 2.6 mJ/(K² mol of atoms) (from 1 to 4 K, from the heat capacity, on single crystals).", "Measured: electron–phonon coupling constant 0.46 (single crystal, by McMillan's formula, McMillan equation)."], "ground_state": {"method": "r²SCAN", "program": "dft", "energy_above_hull_meV_per_atom": 16, "magnetic_order": "none"}, "notes_on_the_results": {"notes": ["The anisotropic transition temperature is from equations that let the gap vary over the Fermi surface, and follow the density of states away from the Fermi level. At a quarter of that temperature, the middle 90% of the states at the Fermi level have gaps of 0.36 to 0.46 meV, a spread of 24% of their mean.", "With an eighth of the points on the mesh for the Fermi surface, λ comes out within 1%, and the transition within 0.1 K. The full mesh's density of states is within 3% of the converged one. The phonons' own mesh wasn't refined. At q = (0.5, 0, 0) and q = (0.5, 0, 0.5) in the reciprocal axes of the cell that is given, where a distortion would double the primitive cell, the phonons are merely interpolated, so an instability there could be missed.", "The remaining notes are on the crystal's structure and ground state.", "The crystal's relaxation began in space group Pbam with 10 atoms in the primitive cell, and ended within 0.03 Å of the higher symmetry of space group P4/mbm.", "The crystal lies 16 meV per atom above another structure of this formula, one built by analogy with a form of Sm₂Ni₂In, in space group Cmmm."]}, "run_times": {"this_property": ["r²SCAN single point, 2 runs (10 atoms): 9 s (54 k-points) and 29 s (400 k-points) on 4 vCPUs (AMD EPYC).", "r²SCAN relaxation (10 atoms, 160 k-points, 4 steps): 19 s on 4 vCPUs (AMD EPYC).", "r²SCAN DFPT electron–phonon coupling with its ground state, Boltzmann resistivity and Eliashberg equations (10 atoms, 216 k-points, 8-point q-mesh, 1,728-point fine k- and q-mesh): 34 min on 60 vCPUs (AMD EPYC).", "Together these used 34 vCPU-hours."]}}